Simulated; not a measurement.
{"material": "amorphous SiO₂/largely crystalline HfO₂ with an oxide layer of 75% Lu and 25% P", "family": "dipole layers between amorphous silica and largely crystalline hafnia", "design": {"dopant": "Lu", "codopant": "P", "share": 25}, "added_cations_1e14_per_cm2": {"Lu": 5.44, "P": 1.81}, "method": "Learned potentials made this structure. NEP89 quenched the two films, and PET-MAD relaxed them, and then, with every mass set to 25 u, melted the middle of the stack at 5000 K, held it at 3200 K for 4.5 ps, cooled it to 1400 K in 9 ps and then to 100 K, and relaxed it. r²SCAN at 500 eV (PAW, Γ point, dipole correction) then relaxed it for up to 12 steps, towards 0.12 eV/Å. Atoms tagged 0 stayed where the potentials put them, and those tagged 2 moved as one body. The undoped stacks' and crystalline oxides' values were calculated beforehand in the DFT code, with the same PAW files. A threshold shift is the vacuum step of a blank, which is the same stack with a layer of HfO₂, less this stack's. In trials with P alone, no chain of bonds joined the silica to the hafnia in 3 of 16 cells. The shift of such a cell is that of two separate faces with the oxide between them, and not of a bonded gate stack.", "check_against_measurements": "This method missed its check: for six elements, differences between mean shifts were 0.32 V off, where 0.25 was allowed and predicting no change gives 0.44. That supports a large change's direction, and not its size. The other quantities are unchecked. No measured shift was compared for Lu. No measured shift was compared for P.", "limits": "There is no silicon channel, gate metal or fixed charge, and the layer was put at the interface by hand. The potentials have no explicit long-range electrostatics. PET-MAD's energies favour large dipoles more than r²SCAN's do, so it probably exaggerates differences between layers. The slab's free faces can set its gap. The melt's height is fixed by an assumed volume for each oxide, which the added thickness mostly repeats.", "note": "This is one small glass. Its step scatters from glass to glass by 0.6 to 1.2 V, depending on the layer, so only the mean of many is a prediction. A state's shares are as the DFT code divides it among the atoms, and another division would give other shares.", "zero_of_the_shifts": "The blank only adds HfO₂ to HfO₂, which should shift nothing, yet its vacuum step lies 0.26 ± 0.05 V from that of the stack with no layer, for an unknown cause. So the zero of these shifts is unsure by about that much, and those from the blank were mostly more negative than the measured ones.", "threshold_shift_of_all_cells_V": {"mean": -0.301, "standard_error": 0.088, "cells": 125, "mean_from_the_stack_with_no_layer": -0.046}, "r2SCAN": {"vacuum_step_hafnia_less_silica_eV": -3.054, "slab_gap_eV": 2.782, "highest_filled_state_shares": {"O": 0.9, "Si": 0.04, "Hf": 0.0, "P": 0.0, "Lu": 0.06}, "lowest_empty_state_shares": {"O": 0.42, "Si": 0.0, "Hf": 0.56, "P": 0.0, "Lu": 0.02}, "threshold_shift_V": 1.593, "largest_force_left_eV_per_angstrom": 0.112, "dopants": {"Lu": {"effective_coordination_number": 4.98, "oxygen_bond_angstrom": 2.167, "share_of_its_oxygens_on_Si": 0.37, "share_of_its_oxygens_on_Hf": 0.56}, "P": {"effective_coordination_number": 3.92, "oxygen_bond_angstrom": 1.534, "share_of_its_oxygens_on_Si": 0.0, "share_of_its_oxygens_on_Hf": 0.5}}, "Si_O_Si_bridges": 42, "oxygens_on_one_Si": 12, "O_O_bonds": 0}, "structure_from_the_learned_potentials": {"cell_angstrom": [10.5, 10.5, 29.0], "elements": "O Si O O O O O O O O O O O Si Si Si O O Si Si O O O O Si Si O Si Si O Si O Si O O O O Si O Si Si O O O Si O O O O O Si O O O O O O O Si O Si O Si O O Si Si Si Si O O O Hf O O Hf Hf O O O O O O O O O O O O Hf O O O Hf O Hf O O O O O O Hf O Hf O O Hf Hf Hf O O Hf O O O Hf Hf O O O O Hf O Hf Hf O Hf O Hf O Hf O O Hf Hf O O O Hf O O O Hf P O O Lu O O O O O O O Lu O Lu Lu O O O Lu Lu O P", "tags": "0110011100010000110011011111000110010011100000101001011000011110001100111112112222211121222111121121222111221121222211221121212211222112221112121111111111111111111111", "positions_angstrom": [[9.02, 7.674, 5.927], [7.916, 9.718, 13.839], [0.679, 6.808, 10.349], [6.569, 7.898, 8.537], [5.704, 0.952, 7.579], [2.836, 8.717, 12.658], [8.662, 7.876, 10.262], [2.415, 1.944, 9.314], [7.184, 9.766, 5.989], [5.627, 4.313, 5.361], [6.888, 3.154, 7.246], [3.179, 7.432, 10.454], [9.786, 10.264, 5.887], [10.114, 6.482, 6.265], [3.222, 9.884, 6.207], [6.782, 3.162, 5.617], [1.477, 6.487, 17.05], [1.9, 7.15, 14.392], [4.653, 4.762, 6.627], [9.652, 3.538, 5.902], [5.554, 6.119, 10.236], [4.007, 3.547, 20.31], [3.261, 10.345, 7.759], [5.815, 2.834, 9.597], [5.477, 5.815, 11.852], [2.111, 6.422, 9.706], [2.276, 9.92, 10.151], [0.788, 6.828, 15.62], [9.175, 4.836, 8.523], [6.327, 1.685, 5.127], [5.993, 0.391, 6.055], [7.078, 10.052, 9.983], [3.25, 8.932, 11.026], [0.166, 2.249, 5.76], [3.303, 5.57, 6.202], [10.422, 8.822, 11.955], [5.41, 5.811, 7.592], [2.508, 6.942, 6.619], [4.752, 9.558, 11.113], [5.301, 2.866, 11.133], [7.779, 8.772, 9.239], [2.224, 7.022, 8.212], [3.272, 8.268, 6.127], [9.987, 6.098, 7.857], [8.67, 9.215, 6.418], [1.891, 0.118, 5.586], [7.069, 9.864, 12.517], [4.352, 3.371, 7.463], [5.862, 1.424, 11.663], [10.084, 5.055, 5.455], [0.534, 0.724, 6.289], [9.608, 4.336, 9.962], [1.067, 7.062, 5.908], [1.168, 3.111, 11.431], [5.78, 4.187, 11.948], [8.748, 9.251, 8.039], [8.274, 3.358, 5.046], [9.363, 3.619, 7.485], [5.638, 2.512, 8.052], [3.719, 2.952, 11.224], [6.154, 10.374, 11.276], [6.589, 6.613, 12.631], [9.953, 7.485, 11.2], [4.597, 10.316, 5.487], [0.81, 0.624, 7.919], [6.348, 6.304, 8.792], [2.347, 3.204, 10.392], [3.394, 7.458, 13.64], [2.168, 0.381, 8.809], [7.698, 5.417, 8.787], [4.057, 6.288, 12.714], [2.422, 4.807, 9.792], [0.349, 7.327, 18.554], [7.404, 5.953, 20.129], [5.631, 6.444, 18.356], [2.126, 0.678, 23.522], [1.926, 10.031, 19.809], [6.85, 5.113, 15.713], [3.875, 7.077, 23.954], [3.875, 9.884, 23.894], [7.374, 9.886, 23.902], [7.377, 1.827, 23.952], [3.876, 4.634, 23.899], [7.288, 8.143, 16.663], [7.407, 3.486, 20.273], [1.974, 8.639, 18.403], [9.115, 4.681, 21.946], [4.311, 0.216, 16.241], [9.124, 7.402, 22.138], [9.124, 0.68, 23.524], [5.624, 9.929, 21.94], [0.189, 0.733, 19.684], [0.449, 3.413, 20.287], [5.719, 10.211, 19.79], [0.291, 8.729, 20.293], [2.126, 5.929, 23.526], [0.589, 5.906, 19.87], [6.322, 4.03, 18.019], [9.114, 9.93, 21.94], [7.301, 8.707, 20.111], [7.373, 4.637, 23.907], [5.624, 4.681, 21.945], [5.626, 0.679, 23.526], [7.46, 0.719, 20.116], [5.637, 4.909, 19.808], [3.866, 9.146, 20.225], [3.875, 1.825, 23.952], [0.376, 3.265, 22.426], [0.641, 2.314, 18.452], [2.278, 4.611, 19.886], [2.123, 4.676, 21.944], [9.357, 3.342, 18.274], [3.877, 8.515, 22.423], [2.126, 2.15, 22.134], [5.626, 7.402, 22.14], [2.123, 9.925, 21.939], [5.488, 9.191, 16.014], [9.13, 4.737, 19.8], [0.373, 9.884, 23.892], [0.376, 7.077, 23.952], [2.149, 3.579, 18.189], [3.689, 6.038, 19.881], [0.376, 8.514, 22.422], [5.351, 1.313, 18.628], [7.375, 3.27, 22.429], [9.047, 10.047, 19.732], [7.377, 7.078, 23.954], [3.876, 3.266, 22.426], [9.271, 8.602, 18.248], [8.804, 9.412, 16.318], [0.377, 1.826, 23.951], [9.124, 5.931, 23.529], [5.628, 2.152, 22.14], [9.088, 6.13, 18.264], [7.417, 7.304, 18.572], [5.626, 5.93, 23.53], [9.126, 2.154, 22.138], [0.374, 4.635, 23.897], [5.418, 9.068, 18.102], [3.867, 1.829, 17.208], [2.444, 0.998, 18.51], [2.125, 7.399, 22.136], [0.594, 3.016, 14.291], [7.375, 8.519, 22.426], [6.38, 3.872, 16.434], [8.574, 0.366, 17.742], [5.007, 3.27, 16.153], [7.457, 2.151, 18.492], [7.482, 2.782, 16.286], [10.125, 5.772, 15.276], [4.377, 8.018, 14.825], [2.597, 2.395, 15.728], [1.441, 0.61, 14.485], [8.374, 8.235, 14.262], [9.284, 10.478, 14.354], [3.858, 7.645, 18.598], [8.668, 4.055, 13.606], [9.4, 3.69, 15.479], [8.09, 6.124, 13.897], [9.589, 6.313, 12.278], [6.98, 10.188, 15.143], [0.264, 1.902, 16.408], [0.631, 9.324, 13.783], [10.01, 4.198, 11.94], [0.102, 8.364, 15.807], [1.265, 1.957, 15.15]]}, "structure_after_r2SCAN": {"cell_angstrom": [10.5, 10.5, 29.0], "elements": "O Si O O O O O O O O O O O Si Si Si O O Si Si O O O O Si Si O Si Si O Si O Si O O O O Si O Si Si O O O Si O O O O O Si O O O O O O O Si O Si O Si O O Si Si Si Si O O O Hf O O Hf Hf O O O O O O O O O O O O Hf O O O Hf O Hf O O O O O O Hf O Hf O O Hf Hf Hf O O Hf O O O Hf Hf O O O O Hf O Hf Hf O Hf O Hf O Hf O O Hf Hf O O O Hf O O O Hf P O O Lu O O O O O O O Lu O Lu Lu O O O Lu Lu O P", "tags": "0110011100010000110011011111000110010011100000101001011000011110001100111112112222211121222111121121222111221121222211221121212211222112221112121111111111111111111111", "positions_angstrom": [[9.02, 7.674, 5.927], [8.124, 9.678, 13.683], [0.722, 6.709, 10.326], [6.569, 7.898, 8.537], [5.704, 0.952, 7.579], [2.957, 8.644, 12.603], [8.67, 7.815, 10.23], [2.517, 1.924, 9.272], [7.184, 9.766, 5.989], [5.627, 4.313, 5.361], [6.888, 3.154, 7.246], [3.232, 7.4, 10.416], [9.786, 10.264, 5.887], [10.114, 6.482, 6.265], [3.222, 9.884, 6.207], [6.782, 3.162, 5.617], [1.752, 6.275, 16.813], [2.038, 6.93, 14.175], [4.653, 4.762, 6.627], [9.652, 3.538, 5.902], [5.599, 6.086, 10.237], [4.262, 3.299, 20.021], [3.261, 10.345, 7.759], [5.855, 2.805, 9.594], [5.585, 5.738, 11.824], [2.164, 6.381, 9.681], [2.319, 9.912, 10.152], [0.988, 6.634, 15.416], [9.175, 4.836, 8.523], [6.327, 1.685, 5.127], [5.993, 0.391, 6.055], [7.139, 10.056, 9.945], [3.325, 8.905, 10.956], [0.166, 2.249, 5.76], [3.303, 5.57, 6.202], [10.499, 8.775, 11.811], [5.41, 5.811, 7.592], [2.508, 6.942, 6.619], [4.828, 9.513, 11.064], [5.364, 2.826, 11.128], [7.796, 8.746, 9.223], [2.224, 7.022, 8.212], [3.272, 8.268, 6.127], [9.987, 6.098, 7.857], [8.67, 9.215, 6.418], [1.891, 0.118, 5.586], [7.152, 9.812, 12.453], [4.352, 3.371, 7.463], [5.904, 1.378, 11.658], [10.084, 5.055, 5.455], [0.534, 0.724, 6.289], [9.633, 4.322, 9.943], [1.067, 7.062, 5.908], [1.233, 3.006, 11.336], [5.905, 4.123, 11.939], [8.748, 9.251, 8.039], [8.274, 3.358, 5.046], [9.363, 3.619, 7.485], [5.638, 2.512, 8.052], [3.786, 2.961, 11.225], [6.215, 10.348, 11.23], [6.654, 6.552, 12.654], [9.986, 7.419, 11.121], [4.597, 10.316, 5.487], [0.81, 0.624, 7.919], [6.348, 6.304, 8.792], [2.439, 3.176, 10.343], [3.516, 7.333, 13.511], [2.168, 0.381, 8.809], [7.698, 5.417, 8.787], [4.142, 6.156, 12.61], [2.496, 4.776, 9.765], [0.591, 7.096, 18.31], [7.674, 5.692, 19.847], [5.885, 6.237, 18.11], [2.401, 0.404, 23.224], [2.198, 9.775, 19.514], [7.063, 4.995, 15.632], [4.15, 6.803, 23.656], [4.15, 9.61, 23.597], [7.649, 9.612, 23.604], [7.652, 1.553, 23.655], [4.151, 4.361, 23.602], [7.489, 7.978, 16.438], [7.714, 3.213, 20.006], [2.19, 8.433, 18.09], [9.391, 4.407, 21.648], [4.538, 0.12, 15.942], [9.399, 7.128, 21.841], [9.4, 0.406, 23.227], [5.899, 9.655, 21.643], [0.457, 0.46, 19.432], [0.709, 3.137, 19.991], [5.942, 9.942, 19.483], [0.564, 8.455, 20.014], [2.401, 5.655, 23.229], [0.842, 5.638, 19.589], [6.538, 3.791, 17.828], [9.39, 9.656, 21.642], [7.534, 8.446, 19.801], [7.648, 4.363, 23.61], [5.9, 4.407, 21.647], [5.902, 0.406, 23.228], [7.688, 0.445, 19.844], [5.865, 4.717, 19.539], [4.119, 8.835, 19.931], [4.15, 1.551, 23.654], [0.651, 2.992, 22.129], [0.868, 2.018, 18.169], [2.521, 4.34, 19.582], [2.398, 4.403, 21.646], [9.609, 3.111, 17.961], [4.152, 8.241, 22.126], [2.401, 1.876, 21.837], [5.901, 7.128, 21.843], [2.398, 9.652, 21.641], [5.692, 9.088, 15.749], [9.391, 4.476, 19.506], [0.648, 9.61, 23.594], [0.651, 6.803, 23.654], [2.404, 3.272, 17.901], [3.899, 5.787, 19.522], [0.651, 8.24, 22.124], [5.584, 1.077, 18.355], [7.651, 2.996, 22.131], [9.292, 9.809, 19.46], [7.652, 6.804, 23.657], [4.151, 2.992, 22.128], [9.503, 8.356, 17.998], [9.038, 9.22, 16.092], [0.652, 1.552, 23.653], [9.399, 5.657, 23.232], [5.903, 1.878, 21.842], [9.359, 5.878, 17.983], [7.695, 7.04, 18.275], [5.902, 5.656, 23.232], [9.401, 1.88, 21.84], [0.649, 4.361, 23.6], [5.553, 8.884, 17.778], [4.07, 1.693, 16.96], [2.685, 0.747, 18.234], [2.4, 7.126, 21.839], [0.796, 2.935, 14.113], [7.65, 8.245, 22.128], [6.565, 3.709, 16.238], [8.897, 0.187, 17.529], [5.167, 3.2, 15.944], [7.68, 1.902, 18.239], [7.626, 2.594, 16.04], [10.294, 5.604, 15.141], [4.471, 7.863, 14.734], [2.844, 2.239, 15.438], [1.682, 0.529, 14.104], [8.563, 8.18, 14.104], [9.517, 10.392, 14.181], [4.055, 7.37, 18.178], [8.767, 3.955, 13.538], [9.603, 3.507, 15.333], [8.211, 6.036, 13.85], [9.646, 6.272, 12.231], [7.24, 10.119, 15.038], [0.541, 1.643, 16.141], [0.832, 9.192, 13.591], [10.128, 4.145, 11.881], [0.329, 8.172, 15.617], [1.507, 1.819, 14.863]]}, "run_times": ["melt and quench of 2 cells with the learned potential PET-MAD, 64 runs (166 atoms): 4,031 to 7,036 s each on 4 vCPUs (AMD EPYC).", "r²SCAN relaxation, 126 runs (166 atoms): 109 to 1,159 s each on 16 vCPUs (AMD EPYC, Intel Xeon).", "HSE06 single point, 4 runs (166 atoms): 487 to 1,197 s each on 16 vCPUs (AMD EPYC, Intel Xeon)."]}